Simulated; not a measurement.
{"formula": "RaLa2Cr2O7", "space_group": "I4/mmm", "property": "band gap", "method": {"name": "HSE06, without phonons or spin–orbit coupling, but for the values that name the coupling", "program": "dft", "known_error": "In our tests on 44 magnetic insulators of 3d metals, HSE06 missed the measured gap, mostly an edge of absorption, by 0.7 eV on average, and was usually too wide."}, "notes": ["Whether the gap is direct is judged in the zone of the magnetic cell, which is twice as large as the crystal's primitive cell and folds its bands.", "Excitations within a partly filled d shell can absorb light far below this gap.", "That is with the moments along c, and is only an estimate, since a magnet's band edges may be other states in the two methods.", "The remaining notes are on the crystal's structure and ground state.", "Nearly all the compounds of Ra from which the hull is built are copies of like elements' compounds, so a missing competing phase is likelier than usual.", "r²SCAN+U can choose the wrong magnetic order, or give one to a crystal that really has none."], "structure": {"cell": {"a": 3.967, "c": 20.389}, "sites": [["Ra", "2a", 0, 0, 0], ["La", "4e", 0, 0, 0.1815], ["Cr", "4e", 0, 0, 0.4004], ["O", "2b", 0, 0, 0.5], ["O", "4e", 0, 0, 0.2977], ["O", "8g", 0, 0.5, 0.1073]], "relaxed_in": "r²SCAN+U (U = 1 eV on Cr)", "starting_structure": "a guess, made by putting other elements into a known structure and scaling its cell"}, "values": {"band_gap_eV": 3.89, "gap_type": "indirect, but nearly direct", "least_direct_gap_eV": 3.91, "band_gap_with_spin_orbit_eV": 3.86, "sizes_of_the_largest_moments_within_atomic_spheres_μB": {"Cr": 2.42}}, "ground_state": {"method": "r²SCAN+U", "program": "dft", "energy_above_hull_meV_per_atom": 0, "band_gap_eV": 2.58, "band_gap_with_spin_orbit_eV": 2.55, "magnetic_order": "antiferromagnetic"}, "notes_on_the_results": {"notes": ["The gap with spin–orbit coupling is HSE06's, less the 0.03 eV that the coupling takes from the gap in r²SCAN+U on this structure."]}, "run_times": {"this_property": ["HSE06 single point with band energies (24 atoms, 15 k-points, bands at 6 k-points, spin-polarised): 37 s on 32 vCPUs (Intel Xeon)."]}}